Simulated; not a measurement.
{"formula": "Zn2TaN3", "space_group": "Cmc2_1", "property": "point defect", "of": {"defect": "interstitial H"}, "method": {"name": "r²SCAN supercell at one k-point, searched from several starting structures in PBEsol, corrected for its size, and set against HSE06's band edges", "program": "VASP 6.6.1, with our DFT code for the band edges and the permittivity, and pydefect 0.10.1 for the correction", "known_error": "Hydrogen's levels were 0.07 eV from measured ones on average in eight semiconductors, though in wide gaps it came out deep where a shallow state is also seen; formation energies were 0.5 eV off for Schottky and Frenkel pairs, nearly all in halides, and a like calculation of neutral oxygen vacancies was 0.8 eV off."}, "notes": ["Charges from +1 to −1 were calculated, in a supercell of 72 atoms whose images lie 9.8 Å apart. There, at one mean-value k-point, away from Γ, VASP relaxed 13 defect structures with PBEsol, and then, with r²SCAN, the best at each charge that the defect held. A relaxation stops, often at its first step in the second functional, once it is predicted to gain under 4 meV more in the first or 8 meV in the second, and that gain is counted. One that runs out of steps may have up to 50 meV left. The size correction (after Kumagai and Oba) uses a static permittivity of 11.3 to 12.6 by axis.", "Only its likeliest places were calculated, so a lower one may have been missed. Only the nearest neighbours are listed, so longer bonds may be left out. HSE06 often makes so wide a gap too narrow, by a few tenths of an eV or, in the widest, by over 2 eV, so levels may lie further from one edge or both than is given, and one just inside the true gap may be missed. The edges' error also passes into the formation energies of charged states, and of those with a shallow or localised carrier.", "The remaining notes are on the crystal's structure and ground state.", "The gap in r²SCAN is typically 20 to 30% too narrow, by our tests."], "caution": "Some of these results are doubtful; see the notes after them.", "values": {"host_band_gap_eV": 3.5, "stable_charges": [1, -1], "transition_levels": [{"charges": "+1/-1", "above_valence_band_eV": 2.7, "below_conduction_band_eV": 0.79}], "formation_energy_with_fermi_level_at_valence_band_top_eV": {"+1": -0.75, "-1": 4.65}, "formation_energy_with_fermi_level_in_mid_gap_eV": 1.0, "growth_for_these_energies": {"favours_the_defect": "most", "chemical_potentials_from_elements_at_0_K_eV": {"H": -0.71}, "in_equilibrium_with": ["H₂ gas at 1000 K and 1 bar"]}}, "structure": {"cell": {"a": 9.798, "b": 5.733, "c": 5.376}, "sites": [["Zn", "8b", 0.1721, 0.1616, 0], ["Ta", "4a", 0, 0.3298, 0.4902], ["N", "4a", 0, 0.3462, 0.8588], ["N", "8b", 0.1596, 0.1699, 0.3776]], "relaxed_in": "r²SCAN", "starting_structure": "a calculated one from the Materials Project"}, "ground_state": {"method": "r²SCAN", "program": "our DFT code", "energy_above_hull_meV_per_atom": 0, "magnetic_order": "none"}, "notes_on_the_results": {"notes": ["Aligned by the mean electrostatic potential, HSE06's valence-band top lies 0.60 eV below r²SCAN's, and its conduction-band bottom 0.25 eV above r²SCAN's, whose gap is 2.65 eV with the supercell's settings. These values leave out spin–orbit coupling, which narrows the ground state's gap by 0.04 eV. Unless it is said below, a deep level stays put while those edges move, so its depth changes by that edge's shift.", "The level (+1/−1) takes more than one electron at once (negative U), and there the charge 0 lies 0.45 eV higher with its electron self-trapped (and its self-interaction taken out).", "At a charge of +1, it has 1 N at 1.02 Å, and one Zn atom has moved 0.8 Å away from it. At a charge of −1, it has 2 Ta at 1.86 to 1.91 Å, 1 Zn at 2.01 Å and 3 N at 2.15 to 2.27 Å.", "The following capture's numbers are only for information, and aren't settled, since one of its two states is never stable. At a charge of 0 the defect can capture a hole from the valence-band top, which frees 3.15 eV. The atoms then move, by 3.0 amu^½ Å in mass-weighted distance, and give 0.66 eV to phonons, so the emission peaks at 2.49 eV. Of that relaxation, 0.14 eV is the correction for the cell's size, mostly for the ions' polarisation beyond it. The motion and its forces are only those within the cell. By the forces that set off that motion, the phonons' mean energy is 61 meV, and so the Huang–Rhys factor is 11. That makes the band 0.47 eV wide at half its height in the cold, and 0.52 eV at 300 K. The two states' parabolas cross 2.4 eV up, which is the classical barrier to capture without light. Any error in HSE06's gap passes into these energies. This capture is at the level (+1/0), 3.15 eV above the valence-band top and 0.34 eV below the conduction-band bottom. That isn't among the levels above, since the state at a charge of 0 misses being stable by 0.45 eV where it comes nearest. In that state the electron traps itself. It is shared by two Ta, which close from 3.29 to 3.07 Å and hold 29% and 24% of its orbital.", "With the Fermi level at the valence-band top, the formation energy is 2.40 eV at a charge of 0. By these runs that charge is never stable.", "H₂ is taken as no richer than at 1000 K and 1 bar, and all else is at 0 K. With the Fermi level less than 0.75 eV above the valence-band top its energy is below zero, so it would form until it had pushed the Fermi level back."]}, "run_times": {"this_property": ["Our DFT code, r²SCAN single point (12 atoms, 72 k-points): 10 s on 4 vCPUs (AMD EPYC).", "Our DFT code, HSE06 single point with band energies (12 atoms, 64 k-points, bands at 2 k-points): 38 s on 16 vCPUs (AMD EPYC).", "Our DFT code, r²SCAN single point with band energies (12 atoms, 126 k-points, bands at 4 k-points): 13 s on 4 vCPUs (AMD EPYC).", "Our DFT code, r²SCAN DFPT Γ-point phonons, permittivity and Born charges with their ground state (12 atoms, 90 k-points, further k-points of its own for the field's response): 39 s on 16 vCPUs (Intel Xeon).", "pydefect, finite-size charge corrections, 18 runs: 2 to 3 s each on 4 vCPUs (AMD EPYC), summing to 40 s.", "Its runs, timed or not, include those on the perfect crystal, and any on an element, but not those behind its hull of competing phases."]}}